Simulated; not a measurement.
{"formula": "CrMnRhZn", "space_group": "F-43m", "property": "relaxed structure and formation energy", "method": {"name": "r²SCAN", "program": "dft", "known_error": "On magnetic metals in our tests, it missed measured formation enthalpies by 0.08 eV per atom and volumes by 2% on average. Its competing phases and elements may have used any of our builds. Put on one zero, their energies agreed within 0.13 meV per atom in nine of ten, but about one magnetic run in fifty ended in another state."}, "notes": ["A learned potential took the relaxation's first steps, and DFT finished it. No distortion of lower symmetry was looked for, except any that an order of spins or orbitals brings, so the crystal may be unstable against one.", "The hull is built from a list of measured and predicted phases of these elements, in the same method. Most of those were relaxed by a learned potential and then loosely by DFT, which in a few left the potential's cell as it was.", "In our tests the cohesive energies of 22 transition metals missed by 0.4 eV per atom on average, and a compound carries its elements' errors in proportion.", "The states at the Fermi level are averaged over about 0.1 eV.", "Our list of phases has no other structure of this formula, so none was compared.", "r²SCAN puts the magnetic metals Cr, Fe and Co too low in energy beside many of their compounds, so one that has been made can seem unstable, most of all where that element is among its competing phases. In our tests, the formation energies of CoSb, Co₂P, Zr₂Co, HfCo₂, FeGe, FeSi and Cr₃Si lay about 0.1 to 0.2 eV per atom above measured ones, but those of Pt's alloys with Cr or Fe (CrPt₃, FePt, FePt₃ and Fe₃Pt) lay about as far below.", "r²SCAN can give a metal moments that are too large, or that the real one lacks, and can choose the wrong order."], "values": {"formation_energy_eV_per_atom": -0.305, "energy_above_hull_meV_per_atom": 25, "cohesive_energy_eV_per_atom": 3.71, "band_gap_eV": 0.0, "states_at_fermi_level_per_eV_per_atom": 0.35, "unenhanced_sommerfeld_coefficient_mJ_per_K2_per_mol_of_atoms": 0.83, "density_g_per_cm3": 8.24, "volume_Å3_per_atom": 13.86, "magnetic_order": "ferrimagnetic", "kind_of_order_is_decided_in_this_method": true, "net_moment_μB_per_formula_unit": 0.22, "dimensions_of_bonding": 3, "is_polar": false, "nearest_neighbours_Å": {"Cr–Mn": 2.62, "Cr–Zn": 2.62, "Mn–Rh": 2.62}, "neighbours": {"Cr": "4 Mn at 2.62 Å, 4 Zn at 2.62 Å and 6 Rh at 3.03 Å", "Mn": "4 Rh at 2.62 Å, 4 Cr at 2.62 Å and 6 Zn at 3.03 Å", "Rh": "4 Mn at 2.62 Å, 4 Zn at 2.62 Å and 6 Cr at 3.03 Å", "Zn": "4 Cr at 2.62 Å, 4 Rh at 2.62 Å and 6 Mn at 3.03 Å"}, "lowest_mixture_of_other_formulas": [{"formula": "CrMn2Rh", "space_group": "Fm-3m", "share_of_atoms": 0.5, "formation_energy_eV_per_atom": -0.338, "structure_is_by_analogy": true}, {"formula": "RhZn2", "space_group": "Cmcm", "share_of_atoms": 0.375, "formation_energy_eV_per_atom": -0.428, "structure_is_from": "Alexandria"}, {"formula": "Cr", "share_of_atoms": 0.125}], "energy_above_that_mixture_meV_per_atom": 25}, "structure": {"cell": {"a": 6.053}, "sites": [["Cr", "4a", 0, 0, 0], ["Mn", "4c", 0.25, 0.25, 0.25], ["Rh", "4b", 0.5, 0.5, 0.5], ["Zn", "4d", 0.75, 0.75, 0.75]], "relaxed_in": "r²SCAN", "before_relaxation": {"source": "a calculated one from the Alexandria database", "space_group": "F-43m", "cell": {"a": 6.044}, "sites": [["Cr", "4a", 0, 0, 0], ["Mn", "4c", 0.25, 0.25, 0.25], ["Rh", "4b", 0.5, 0.5, 0.5], ["Zn", "4d", 0.75, 0.75, 0.75]]}}, "notes_on_the_results": {"notes": ["The formation energy is relative to antiferromagnetic bcc Cr, antiferromagnetic δ-Mn (lower in r²SCAN than its usual form), fcc Rh and hcp Zn."]}, "run_times": {"relaxation_and_ground_state": ["The learned potential PET-OMat, first guess at the structure, which DFT may not use (4 atoms): 24 s on 4 vCPUs (AMD EPYC).", "r²SCAN single point, 8 runs (spin-polarised): from 9 s (4 atoms, 9×9×9 k-mesh, light settings) to 51 s (16 atoms, 256 k-points, light settings) on 4 vCPUs (Intel Xeon), summing to 2.9 min.", "r²SCAN single point (16 atoms, 256 k-points, spin-polarised, light settings): 11 s on 16 vCPUs (AMD EPYC).", "r²SCAN relaxation, 2 runs (4 atoms, 9×9×9 k-mesh, spin-polarised, 5 steps): 18 to 21 s each on 4 vCPUs (Intel Xeon).", "r²SCAN relaxation, 3 runs (spin-polarised): from 9 s (4 atoms, 16×16×16 k-mesh, 4 steps) to 20 s (8 atoms, 392 k-points, 5 steps) on 16 vCPUs, summing to 41 s.", "r²SCAN single point with band energies (4 atoms, 16×16×16 k-mesh, bands at 132 k-points, spin-polarised): 36 s on 4 vCPUs (Intel Xeon).", "Together these used 32 vCPU-minutes."]}}